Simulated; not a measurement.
{"material": "amorphous Sn₀.₆Nb₀.₄O₁.₃₄N₀.₅₇ on Si", "family": "amorphous insulators on silicon, germanium and other cubic channels", "design": {"channel": "Si", "host": "Sn", "guest": "Nb", "share": 0.4, "nitrogen": 0.3}, "what": "one cell of amorphous Sn₀.₆Nb₀.₄O₁.₃₄N₀.₅₇", "formula": "Nb15Sn22N21O50", "method": "Quenched from the melt with the learned potential PET-MAD, which also gave the vibrations, and relaxed with its cell in r²SCAN (our DFT code). The gap with vibrations is from one snapshot, so its difference from the gap at rest is noisy. A gap is at Γ. It passes over one filled level for every 20 anions, and up to as many empty ones that are spread over fewer than ten atoms. The optical permittivity is from r²SCAN in VASP.", "check_against_measurements": {"summary": "This method failed its check, against internal photoemission from one group on 12 channels and photoemission from seven groups on silicon. Between channels, a change in the insulator's conduction edge over the channel's valence edge was 0.68 eV off (root mean square), where 0.5 was allowed and predicting no change gives 0.70. A change of insulator was 0.69 eV off for electrons, against 0.64, and 0.87 for holes, against 0.92. Without silica, both were about twice as far off as predicting no change. Against internal photoemission, the conduction edges of insulators other than silica lay 0.5 eV too low on silicon, on average, and 0.5 eV too high on germanium. Barriers for holes were 0.7 eV too high on average, and Al₂O₃'s and HfO₂'s on silicon 0.9 to 2.3 eV too high. Nine of the alloy channels weren't compared, SiGe among them. The channel's gap, which the barrier for electrons subtracts, is unchecked, as are the density, the permittivity and the bonds.", "properties": {}}, "caveats": ["By our own rule, a cell is partly crystallised if its cations' strongest Bragg peak is over half a perfect crystal's. Glassy ones have 0.15 to 0.4 of it, and some lie between.", "The hybrid's gaps of these glasses can miss those of real films by about 2 eV either way. Silica's is 9.9 eV against a measured 8.9 (Afanas'ev and Stesmans, 2000)."], "quench_ps": 15.0, "partly_crystallised": false, "density_g_cm3": 5.218, "optical_permittivity_zz": 4.8, "gap_ev": {"r2scan": 2.15, "hse06": 2.957, "dielectric_dependent_pbe0": 3.358, "dielectric_dependent_pbe0_with_vibrations": 3.192}, "cations": {"Nb": {"anions_around": 5.667, "median_bond_angstrom": 1.988}, "Sn": {"anions_around": 5.227, "median_bond_angstrom": 2.065}}, "largest_force_left_ev_angstrom": 0.044, "structure_from_learned_potential": {"lattice_angstrom": [[11.85, 0.0, 0.0], [0.0, 11.85, 0.0], [0.0, 0.0, 11.85]], "sites_fractional": [["Sn", 0.9068, 0.1935, 0.6082], ["Nb", 0.491, 0.8387, 0.077], ["Sn", 0.9843, 0.3555, 0.3301], ["N", 0.4423, 0.5778, 0.7286], ["Nb", 0.1541, 0.769, 0.5071], ["O", 0.1291, 0.4681, 0.2619], ["Nb", 0.9955, 0.5033, 0.6049], ["O", 0.6149, 0.9976, 0.7551], ["N", 0.7113, 0.1447, 0.9596], ["O", 0.0406, 0.3558, 0.8771], ["O", 0.1478, 0.4535, 0.704], ["Sn", 0.3965, 0.69, 0.8639], ["O", 0.5586, 0.8476, 0.5475], ["O", 0.7791, 0.7987, 0.5836], ["O", 0.2688, 0.1252, 0.5628], ["O", 0.1523, 0.066, 0.3197], ["O", 0.235, 0.3076, 0.9658], ["O", 0.7934, 0.2418, 0.2054], ["Nb", 0.5802, 0.4643, 0.7581], ["Sn", 0.0207, 0.0794, 0.8696], ["Nb", 0.9333, 0.9044, 0.1015], ["Nb", 0.6244, 0.2477, 0.519], ["O", 0.4631, 0.1889, 0.9562], ["N", 0.8218, 0.9958, 0.6734], ["Sn", 0.1205, 0.1477, 0.4616], ["N", 0.8758, 0.3556, 0.0268], ["N", 0.0626, 0.2629, 0.2011], ["Nb", 0.6722, 0.9563, 0.5684], ["Sn", 0.8736, 0.3838, 0.8383], ["O", 0.2424, 0.6439, 0.8313], ["N", 0.8623, 0.5739, 0.5438], ["O", 0.309, 0.4661, 0.5396], ["N", 0.478, 0.288, 0.4395], ["O", 0.8525, 0.7778, 0.0485], ["O", 0.7115, 0.4008, 0.5214], ["Sn", 0.4759, 0.9506, 0.8379], ["O", 0.1972, 0.8397, 0.364], ["Sn", 0.8237, 0.1105, 0.3325], ["O", 0.6176, 0.4732, 0.3187], ["Sn", 0.761, 0.4095, 0.1648], ["Sn", 0.7609, 0.7118, 0.1772], ["O", 0.9091, 0.5372, 0.7702], ["N", 0.9483, 0.2087, 0.4244], ["O", 0.3755, 0.2771, 0.1827], ["N", 0.7006, 0.206, 0.3988], ["Sn", 0.7435, 0.0996, 0.7954], ["Sn", 0.0541, 0.3517, 0.0473], ["O", 0.5392, 0.3562, 0.6582], ["N", 0.0366, 0.0754, 0.5959], ["O", 0.0705, 0.95, 0.7759], ["O", 0.6682, 0.6005, 0.7361], ["Sn", 0.1877, 0.322, 0.7994], ["O", 0.212, 0.2922, 0.4382], ["O", 0.9019, 0.18, 0.8012], ["O", 0.5854, 0.0834, 0.5504], ["N", 0.7158, 0.5664, 0.1012], ["O", 0.3229, 0.7079, 0.5766], ["O", 0.9384, 0.3516, 0.665], ["N", 0.7672, 0.9696, 0.4296], ["O", 0.1475, 0.4929, 0.0469], ["O", 0.7419, 0.2066, 0.6532], ["Nb", 0.2146, 0.0293, 0.6861], ["O", 0.1515, 0.1555, 0.7932], ["O", 0.3396, 0.4714, 0.3006], ["Nb", 0.1048, 0.1011, 0.1731], ["Sn", 0.8494, 0.1724, 0.0608], ["Sn", 0.3471, 0.2919, 0.5517], ["N", 0.0915, 0.9154, 0.1302], ["O", 0.3799, 0.8837, 0.1824], ["N", 0.2186, 0.696, 0.167], ["O", 0.3895, 0.5287, 0.0958], ["O", 0.5129, 0.6857, 0.9928], ["O", 0.9224, 0.7799, 0.7508], ["Nb", 0.7086, 0.5324, 0.4422], ["Sn", 0.4821, 0.367, 0.2845], ["Sn", 0.5537, 0.5295, 0.0547], ["Sn", 0.8169, 0.6618, 0.6897], ["O", 0.3288, 0.2982, 0.717], ["N", 0.2422, 0.0933, 0.0907], ["O", 0.5077, 0.4426, 0.9104], ["O", 0.1908, 0.631, 0.4122], ["N", 0.9064, 0.0525, 0.1847], ["N", 0.9981, 0.8248, 0.5065], ["O", 0.8526, 0.4556, 0.3007], ["O", 0.0273, 0.1655, 0.0139], ["N", 0.7004, 0.3762, 0.8415], ["Sn", 0.606, 0.2839, 0.9627], ["Nb", 0.952, 0.9036, 0.6565], ["Nb", 0.2065, 0.4782, 0.4105], ["Sn", 0.2663, 0.5744, 0.6771], ["N", 0.0488, 0.442, 0.4675], ["O", 0.4888, 0.7974, 0.764], ["O", 0.6141, 0.7976, 0.1658], ["O", 0.9072, 0.9893, 0.961], ["N", 0.3377, 0.0131, 0.7704], ["O", 0.1963, 0.8882, 0.6033], ["Nb", 0.2451, 0.5383, 0.1599], ["Nb", 0.335, 0.2131, 0.0478], ["N", 0.5908, 0.3638, 0.122], ["O", 0.5501, 0.9553, 0.9944], ["Nb", 0.2218, 0.8432, 0.2079], ["O", 0.1075, 0.6384, 0.6095], ["Sn", 0.4914, 0.7078, 0.6124], ["Sn", 0.8456, 0.8119, 0.4192], ["O", 0.3749, 0.838, 0.9491], ["O", 0.7601, 0.6783, 0.3497], ["O", 0.595, 0.6094, 0.5147], ["O", 0.878, 0.8264, 0.2491]]}, "structure_after_r2scan": {"lattice_angstrom": [[11.514, -0.238, 0.086], [-0.238, 11.763, -0.152], [0.086, -0.152, 11.989]], "sites_fractional": [["Sn", 0.9142, 0.182, 0.6013], ["Nb", 0.4611, 0.8357, 0.084], ["Sn", 0.9544, 0.3472, 0.3287], ["N", 0.4484, 0.5708, 0.7233], ["Nb", 0.1568, 0.7678, 0.5148], ["O", 0.1397, 0.4967, 0.2579], ["Nb", 0.9963, 0.4903, 0.597], ["O", 0.6044, 0.018, 0.7571], ["N", 0.7114, 0.1309, 0.9787], ["O", 0.0429, 0.3762, 0.8765], ["O", 0.1466, 0.433, 0.6794], ["Sn", 0.393, 0.6823, 0.8618], ["O", 0.5628, 0.8487, 0.557], ["O", 0.776, 0.7897, 0.6008], ["O", 0.2804, 0.1472, 0.5724], ["O", 0.1619, 0.0787, 0.3104], ["O", 0.2331, 0.3269, 0.9733], ["O", 0.8173, 0.2809, 0.2221], ["Nb", 0.5587, 0.4463, 0.7463], ["Sn", 0.0277, 0.0917, 0.8792], ["Nb", 0.935, 0.9043, 0.1094], ["Nb", 0.6231, 0.2225, 0.4793], ["O", 0.4527, 0.1785, 0.9498], ["N", 0.8242, 0.9913, 0.7023], ["Sn", 0.1325, 0.1548, 0.4581], ["N", 0.8648, 0.3749, 0.0253], ["N", 0.0657, 0.2853, 0.1993], ["Nb", 0.6698, 0.9706, 0.5874], ["Sn", 0.8689, 0.3788, 0.8355], ["O", 0.2428, 0.6055, 0.8299], ["N", 0.8585, 0.5679, 0.5438], ["O", 0.327, 0.4739, 0.5286], ["N", 0.4774, 0.2807, 0.4226], ["O", 0.849, 0.7734, 0.0675], ["O", 0.7254, 0.37, 0.486], ["Sn", 0.4703, 0.9465, 0.8441], ["O", 0.2079, 0.839, 0.3756], ["Sn", 0.829, 0.0798, 0.3406], ["O", 0.6232, 0.4672, 0.3105], ["Sn", 0.7532, 0.4329, 0.1729], ["Sn", 0.7368, 0.7277, 0.1913], ["O", 0.9118, 0.5307, 0.7671], ["N", 0.9496, 0.1991, 0.4215], ["O", 0.3662, 0.2577, 0.1816], ["N", 0.6817, 0.1635, 0.3531], ["Sn", 0.7378, 0.1261, 0.8005], ["Sn", 0.0493, 0.3758, 0.0456], ["O", 0.5405, 0.3406, 0.6302], ["N", 0.0495, 0.0765, 0.5894], ["O", 0.0716, 0.9644, 0.7759], ["O", 0.68, 0.5566, 0.7474], ["Sn", 0.1959, 0.3398, 0.8066], ["O", 0.224, 0.302, 0.4364], ["O", 0.9092, 0.1868, 0.8018], ["O", 0.5656, 0.0715, 0.5355], ["N", 0.7033, 0.5808, 0.106], ["O", 0.3289, 0.7113, 0.5915], ["O", 0.9257, 0.345, 0.6559], ["N", 0.7827, 0.9667, 0.4617], ["O", 0.1391, 0.5258, 0.0514], ["O", 0.7421, 0.1657, 0.6139], ["Nb", 0.2188, 0.0393, 0.6858], ["O", 0.1595, 0.1711, 0.7954], ["O", 0.3505, 0.4753, 0.2893], ["Nb", 0.0944, 0.124, 0.1762], ["Sn", 0.8422, 0.1916, 0.0768], ["Sn", 0.367, 0.3077, 0.5569], ["N", 0.0905, 0.8972, 0.1528], ["O", 0.3703, 0.9368, 0.1762], ["N", 0.2899, 0.7202, 0.1602], ["O", 0.3788, 0.4942, 0.0759], ["O", 0.4972, 0.6781, 0.9947], ["O", 0.9265, 0.7729, 0.7593], ["Nb", 0.7211, 0.5199, 0.4439], ["Sn", 0.4807, 0.3601, 0.2733], ["Sn", 0.547, 0.5263, 0.0486], ["Sn", 0.8192, 0.6517, 0.6935], ["O", 0.3483, 0.3402, 0.728], ["N", 0.2062, 0.1008, 0.0594], ["O", 0.5242, 0.4302, 0.905], ["O", 0.204, 0.6281, 0.4259], ["N", 0.9116, 0.0671, 0.1848], ["N", 0.9979, 0.8168, 0.5133], ["O", 0.8555, 0.4834, 0.3072], ["O", 0.0111, 0.1913, 0.0149], ["N", 0.6948, 0.3082, 0.8173], ["Sn", 0.6043, 0.2699, 0.968], ["Nb", 0.9492, 0.9007, 0.6698], ["Nb", 0.2123, 0.4745, 0.3986], ["Sn", 0.2668, 0.5658, 0.6663], ["N", 0.0446, 0.4367, 0.4559], ["O", 0.4987, 0.7911, 0.7708], ["O", 0.5822, 0.7986, 0.1764], ["O", 0.9395, 0.978, 0.9719], ["N", 0.3393, 0.0154, 0.7714], ["O", 0.2003, 0.8922, 0.6075], ["Nb", 0.2559, 0.5569, 0.1548], ["Nb", 0.3229, 0.2141, 0.0407], ["N", 0.5881, 0.3618, 0.1175], ["O", 0.5434, 0.9386, 0.9955], ["Nb", 0.2316, 0.8572, 0.2227], ["O", 0.1059, 0.6314, 0.6142], ["Sn", 0.5012, 0.704, 0.6143], ["Sn", 0.8398, 0.8046, 0.4352], ["O", 0.3579, 0.8309, 0.9436], ["O", 0.7467, 0.6796, 0.3558], ["O", 0.6027, 0.5912, 0.5262], ["O", 0.8444, 0.8569, 0.264]]}, "run_times": ["r²SCAN and HSE06 on the channel's crystal in our DFT code (8 atoms): 26 s on 16 vCPUs (Intel Xeon).", "melt, quench and vibrations of the glass with PET-MAD, 6 runs (108 atoms): 4,852 to 5,040 s each on 4 vCPUs (AMD EPYC).", "r²SCAN relaxation of the glass in our DFT code, 5 runs (108 atoms): 619 to 843 s each on 16 vCPUs (AMD EPYC, Intel Xeon).", "levels of the glass in our DFT code, once with HSE06 and twice with dielectric-dependent PBE0, 5 runs (108 atoms): 309 to 1,122 s each on 16 vCPUs (AMD EPYC, Intel Xeon).", "r²SCAN relaxation of the glass in our DFT code, with no result: 568 s on 16 vCPUs (AMD EPYC).", "melt and quench of the insulator on the channel with PET-MAD, 10 runs (224 atoms): 521 to 1,847 s each on 16 vCPUs (AMD EPYC, Intel Xeon).", "r²SCAN relaxation of the stack in our DFT code, 10 runs (224 atoms): 160 to 383 s each on 16 vCPUs (AMD EPYC, Intel Xeon)."]}